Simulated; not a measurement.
{"step": "Ru(C6H6)(chd)* → Ru(chd)* + C6H6*", "abbreviations": {"chd": "1,3-cyclohexadiene, C6H8", "C6H6": "benzene, C6H6"}, "face": "Ru(10-11)", "about": "Part of a network of reactions for the thermal atomic layer deposition of Ru on itself. The slab was cut from the crystal at rev-vdW-DF2's lattice (a = 2.711, c = 4.276 Å), and is 6.5 Å thick, with its lowest 50% of atoms held. In rev-vdW-DF2 its surface energy is 10% above that of the lowest face that was tried, (0001). In rev-vdW-DF2's tests of this slab with Cl, CO and an adatom, a finer k-mesh than the energies' moved an energy of adsorption by up to 0.02 eV (1.0%), a wider cell (where the site was the same) by 0.008 eV (0.4%), and more held layers by 0.09 eV (4.8%), where the percentages are of those energies' mean size.", "method": "Plane-wave PAW DFT in our DFT code. rev-vdW-DF2 made the structures and vibrations, from starts that learned potentials proposed, and r²SCAN+rVV10, optB88-vdW and RPBE are single points on those structures. optB88-vdW is close kin to rev-vdW-DF2, so their agreement shows little, and RPBE has no dispersion, so it binds large fragments too weakly. A star marks what is adsorbed. Each fragment is alone in its cell on a clean face, where a film that grows is crowded and rough. Energies are electronic, with no zero-point energy unless they say so. The slab is Ru96, with its lowest 48 atoms held, in a cell of 1.59 nm² by 27.5 Å, with a dipole correction. Its k-mesh is 2×2 shifted for structures and 2×2 shifted for energies, which are extrapolated from a Gaussian smearing of 0.2 eV. Each energy had a search for lower electronic states. rev-vdW-DF2's also tested for a magnet, and the other methods have spin only where it found one. Wavenumbers are with the slab held still, so by the reduced mass the stretch of a bond to one of its atoms is too low, by up to about half where that atom is much the lighter. Reactants and products are each at their lowest found, and apart, from runs that aren't among those timed here. For a metal complex that any cycle doses, a whole silane, H2, O2, O3 and N2O, that is only among the forms in which it lands from the gas. Free molecules and solids were relaxed in rev-vdW-DF2 too, in cells and meshes of their own, and each method has one cutoff for them and the slab. Atoms count as bonded within 1.22 times the sum of their covalent radii plus 0.1 Å, and hollows of different stacking aren't told apart.", "search": "The learned potential PET-MAD began 32 scans, and refined the lowest, which it also tried at 24 other places. Another learned potential climbed from 32 copies of the lowest tops. DFT tried 3 of the lowest paths, and a lower one may exist. Moves between sites and conformers are taken to be faster than the step. One calculator jumped between all these structures, which is the likely cause of any warning on its trajectory's energy.", "known_errors": ["Against 15 barriers of small molecules on Ru, Rh, Ir and NiAl, derived from measurements (three are those of functionals that match molecular beams, one of them RPBE), the mean absolute error was 0.41 eV (46% of the mean size) in rev-vdW-DF2, 0.50 (55%) in r²SCAN+rVV10, 0.35 (39%) in optB88-vdW and 0.16 (18%) in RPBE. On average rev-vdW-DF2 put the 7 from the gas 0.56 eV (77%) too low, the 5 splittings on the surface 0.29 eV (31%) too low and the 3 recombinations 0.28 eV (22%) too high. In rev-vdW-DF2, 29 differences between them of over 0.2 eV (0.87 on average) were 58% off, and 86% had the right sign. So rev-vdW-DF2 missed our pass mark (0.2 eV and 25%, with differences under 50% off and 85% right in sign). RPBE met it. Trends between faces are barely tested. No measured case had a halogen, a precursor or a large ligand, or was on Mo or a silicide.", "In all 26 whole reactions that were checked against tabulated enthalpies (of metal halides, carbonyls and RuO₄), all four methods put the way from the gaseous precursor to the film too far uphill, by a mean 1.6 to 1.9 eV a molecule (47% to 57% of the mean size). Their spread doesn't show this error, and how it's shared among the steps is unknown.", "A random 162 steps were searched again on PET-MAD alone, about three times as hard and from another seed. In rev-vdW-DF2 its top was over 0.1 eV lower (about 14% of a typical barrier) in 24, and that much higher in 11. Only 10 of the lower ones were converged saddles that lead to the products, and those were at most 0.5 eV lower.", "As a test of the program alone, VASP made r²SCAN+rVV10 single points on the same structures for 1099 steps of smaller fragments without spin. Its barriers differed from our DFT code's by a mean 0.004 eV (0.6% of their mean size), and by at most 0.03."], "outcome": "On the lowest proposed path DFT couldn't converge this step's saddle, so the barrier is only an estimate, which may be too high or too low. The top is no stationary point: DFT relaxed it with its reacting coordinates held where PET-MAD's path was highest, and with springs on any other bond within the adsorbate that was about to part. ", "reaction_energy_eV": {"rev-vdW-DF2": -3.29, "r²SCAN+rVV10": -3.58, "optB88-vdW": -3.18, "RPBE": -2.12, "range": "1.46 eV, 48% of their mean size (0.40 eV without RPBE)", "signs": "agree"}, "in_rev-vdW-DF2": {"apart": {"Ru(C6H6)(chd)*": "C to 1 Ru (×5)", "Ru(chd)*": "Ru to 5 Ru; C to 1 Ru (×3)", "C6H6*": "C to 1 Ru (×4); C to 2 Ru (×2)"}, "at_the_top": {"bonds_to_the_slab_Å": {"C16–Ru(s)": [2.17], "C18–Ru(s)": [2.24, 2.43], "C20–Ru(s)": [2.24, 2.26], "H21–Ru(s)": [2.01], "C22–Ru(s)": [2.11], "C24–Ru(s)": [2.3], "C26–Ru(s)": [2.25]}, "own_bonds_Å": {"Ru1–C2": 2.13, "Ru1–C4": 2.11, "C2–C4": 1.43, "Ru1–C6": 2.15, "C4–C6": 1.43, "C6–C8": 1.51, "C8–C11": 1.54, "Ru1–C14": 2.13, "C2–C14": 1.43, "C11–C14": 1.51, "C16–C18": 1.45, "Ru1–C20": 2.23, "C18–C20": 1.48, "Ru1–H21": 1.81, "C20–H21": 1.25, "Ru1–C22": 2.16, "C20–C22": 1.5, "Ru1–H23": 1.94, "C22–H23": 1.16, "C22–C24": 1.47, "C16–C26": 1.47, "C24–C26": 1.43}, "bader_charge_e": -0.48, "bader_charges_e": {"Ru1": 0.47, "C2": -0.12, "C4": -0.1, "C6": -0.09, "C8": 0.05, "C11": 0.04, "C14": -0.08, "C16": -0.11, "C18": -0.16, "C20": -0.31, "C22": -0.24, "C24": -0.1, "C26": -0.1}, "work_function_eV": {"clean": 5.2, "with_it": 4.18}, "d_band_centre_of_the_bonded_atoms_when_clean_eV": -1.38, "largest_move_of_a_slab_atom_Å": 0.15, "wavenumbers_cm-1": "46i 22 43 51 67 78 120 148 162 216 236 305 343 385 390 398 437 471 490 506 515 549 558 575 589 734 748 768 769 782 787 808 813 830 831 852 855 878 893 913 914 978 985 993 994 1049 1079 1091 1100 1123 1147 1161 1215 1234 1248 1260 1298 1303 1316 1322 1356 1384 1391 1394 1409 1427 1444 1545 2326 2750 2851 2900 2911 2938 3034 3036 3039 3053 3061 3066 3087"}}, "notes": ["Ru(C6H6)(chd)* is taken as it lands from the gas, with no full bond from its Ru to the slab. A form with one may be much lower, and may be the one in which it lands on another face.", "Whatever has over nine atoms other than H is in a wider cell than the rest. Each energy is taken against its own cell's clean slab.", "Past the top further bonds part, to give RuH(chd)* + cyclo[CCHCHCHCHCH]*, so the path doesn't end at the equation's products, and any backward rate follows only from detailed balance."], "doubts": ["Some of these results are doubtful; see the notes after them."], "notes_on_the_results": {"doubts": ["Ru(chd)* has a ring that lies on the slab, and holds its Ru by only one carbon, so it's well on the way to splitting."]}, "run_times": ["a search for a fragment's poses with the learned potential PET-MAD (123 atoms): 1,108 s on 16 vCPUs (AMD EPYC).", "a search for a step's saddles with the learned potential PET-MAD (123 atoms): 3,749 s on 16 vCPUs (Intel Xeon).", "rev-vdW-DF2 search for a saddle and its ends in our DFT code, with the learned potential PET-MAD choosing the steps, 2 runs (123 atoms): 2,513 to 15,490 s each on 16 vCPUs (AMD EPYC, Intel Xeon).", "rev-vdW-DF2 relaxation of a slab in our DFT code (96 atoms): 107 s on 16 vCPUs (Intel Xeon).", "rev-vdW-DF2 single point on a slab in our DFT code, with a search for lower electronic states, 3 runs (96 to 123 atoms): 41 to 692 s each on 16 vCPUs (AMD EPYC, Intel Xeon).", "r²SCAN+rVV10 single point on a slab in our DFT code, with a search for lower electronic states, 2 runs (96 to 123 atoms): 284 to 598 s each on 16 vCPUs (AMD EPYC, Intel Xeon).", "optB88-vdW single point on a slab in our DFT code, with a search for lower electronic states, 2 runs (96 to 123 atoms): 58 to 125 s each on 16 vCPUs (AMD EPYC).", "RPBE single point on a slab in our DFT code, with a search for lower electronic states, 2 runs (96 to 123 atoms): 48 to 201 s each on 16 vCPUs (AMD EPYC, Intel Xeon).", "searches for saddles and their ends with a learned potential, and not DFT (123 atoms): 24 s on one shared H100.", "rev-vdW-DF2 force constants of an adsorbate by finite differences in our DFT code, 5 runs (123 atoms): 1,309 to 2,690 s each on 16 vCPUs (AMD EPYC, Intel Xeon)."]}